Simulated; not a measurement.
{"property": "adsorption energy", "adsorbate": "Ta(NMe2)5", "adsorbate_name": "pentakis(dimethylamido)tantalum", "adsorbate_formula": "C10H30N5Ta", "surface": "bare cubic TaN(100), distorted", "series": ["Adsorption of compounds of Ta on bare cubic TaN(100), distorted, changing the ligands"], "definition": "The energy of the slab with one adsorbate, less those of the relaxed clean slab and the free adsorbate, so that a negative one means binding. It has no zero-point, thermal or spin–orbit term.", "method": "Plane-wave PAW DFT, with a dipole correction and Gaussian smearing of 0.2 eV, extrapolated to none. r²SCAN+rVV10 relaxed the slabs at a cutoff of 570 eV with a Γ-centred 3×3 mesh. rev-vdW-DF2 and vdW-DF2 each relaxed the lowest structure and its references again, with no search of its own (so a looser form may be lower in it) and with the slab scaled to its own lattice, at 510 eV (570 for vdW-DF2). The free adsorbate is in a box, at Γ with 0.01 eV of smearing, relaxed from a conformer that the learned potential OrbMol chose. The DFT code's cutoffs are the middle of a smooth edge, and its single points have its search for lower electronic states. The slab's runs have no spin.", "slab": "The slab was cut from the bulk crystal, with 3 atomic layers. The lowest is held at the bulk's places. The best arrangements from annealing with the learned potential PET-MAD-S were at most 0.01 eV lower in DFT. Its cell has 48 Ta and 48 N, and one adsorbate on one side, which is 0.65 per nm².", "search": "The learned potential PET-MAD with D3 and another learned potential proposed poses from 240 starts and 48 further moves. DFT took a few steps in 11 trials, and went on to relax 4. The search was for the whole molecule, and didn't look for its reactions, whose products may lie much lower. One of DFT's starts was a structure from a separate study on the same slab. Whichever whole structure was lowest was relaxed further, with a tolerance of 0.005 eV/Å. Starts were put in contact, so a barrier may lie between the gas and a structure here.", "known_errors": "Against 5 measured energies of small molecules on RuO₂, IrO₂ and TiN, r²SCAN+rVV10 failed our check. It missed them by 0.47 eV on average (41% of their mean), mostly binding too strongly. The other methods' errors in the energies were 31% in rev-vdW-DF2, 17% in vdW-DF2 and 36% in RPBE. None of those adsorbates had Ta. Against the RPA on its own structures, on Cu, Ru, Mo and TiN, r²SCAN+rVV10 bound molecules more strongly by 0.42 eV on average (44%, in 38 cases), and atoms and radicals by 0.45 eV (12%, in 17). rev-vdW-DF2 did so by 21% and 13%. In 70 random cases, two searches that were at least as thorough as this one differed by over 0.05 eV in five (by up to 1.2 eV, or about 50%), and in a sixth only one of them found a minimum with the molecule whole. So a lower structure is missed in a few per cent or more. In 25 cases, 1.3 to 2 times the area moved the energy by 0.02 eV on average (1%), and 0.19 at most. On ten metallic faces two more held layers moved CO's and O's energies by 0.06 eV on average (2%), and by 0.13 at most. ", "notes": ["Real cubic TaN has vacancies. This perfect, thin slab distorts, which lifts one top N in four and lowers the energy by about 0.17 eV for each top Ta. That pattern is this cell's, not a measured one, and an adsorbate can change it.", "The energies here count from a higher, metastable form."], "doubts": ["Some of these results are doubtful; see the notes after them."], "adsorption_energy_eV": {"r²SCAN+rVV10": -3.35, "rev-vdW-DF2": -2.48, "vdW-DF2": -2.1}, "agreement": "The 3 functionals agree on the sign. They span 1.25 eV, or 37% of r²SCAN+rVV10's value.", "in_r²SCAN+rVV10": {"geometry": {"about": "A bond here is a distance within 0.4 Å of the sum of two covalent radii, or 0.3 Å with H.", "binding": "Its Ta is bonded to 1 N of the surface; 3 of its N are each bonded to 1 Ta of the surface. Within the slab 1 Ta–N bond opened.", "bonds_to_the_surface": {"adsorbate Ta (which had bonds to 5 N) to surface N (which had bonds to 5 Ta)": {"ang": [1.99], "bond_index_ICOBI": [0.83]}, "adsorbate N (which had bonds to 2 C and 1 Ta) to surface Ta (which had 5 N among its neighbours)": {"ang": [2.21, 2.22, 2.24], "bond_index_ICOBI": [0.54, 0.55, 0.51]}}, "height_of_its_lowest_N_over_the_outermost_N_ang": 1.49, "its_most_changed_bonds_free_and_adsorbed_ang": {"Ta–N": [[1.985, 2.394], [2.042, 2.371], [2.027, 2.278], [2.026, 2.09]], "C–N": [[1.444, 1.476], [1.445, 1.471], [1.453, 1.473], [1.448, 1.465]], "C–H": [[1.1, 1.078], [1.091, 1.112], [1.099, 1.109], [1.091, 1.081]]}, "largest_move_in_the_slab_but_for_H_ang": {"N": 1.11}, "shortest_distance_to_its_periodic_images_ang": 4.7}, "parts_of_the_energy_eV": {"straining_the_slab": 2.7, "straining_the_adsorbate": 4.96, "between_its_periodic_images_without_the_slab": -0.01, "joining_the_two_in_those_shapes": -11.0}, "rVV10's_term_within_the_whole_eV": -1.46, "bader_charges_e": {"net_on_the_adsorbate's_atoms": -0.55, "at_its_closest_bonds_before_and_after": {"adsorbate Ta (which had bonds to 5 N)": [2.64, 2.4], "surface N (which had bonds to 5 Ta)": [-1.67, -1.53], "adsorbate N (which had bonds to 2 C and 1 Ta)": [-1.25, -1.23], "surface Ta (which had 5 N among its neighbours)": [1.81, 1.76]}}, "dipole_of_the_free_adsorbate_debye": 0.68, "work_function_clean_and_covered_eV": [3.35, 2.97], "d_band_centre_of_the_clean_site_from_the_fermi_level_eV": {"Ta": 0.54}, "other_relaxed_structures": [{"binding": "Its Ta is bonded to 1 N of the surface; 2 of its N are each bonded to 1 Ta of the surface; 1 of its H is bonded to 1 Ta of the surface.", "closest_bonds": ["adsorbate Ta (which had bonds to 5 N) to surface N (which had bonds to 5 Ta), 2.09 Å", "adsorbate N (which had bonds to 2 C and 1 Ta) to surface Ta (which had 5 N among its neighbours), 2.23 Å"], "energy_from_the_same_zero_eV": -2.96}, {"binding": "Its Ta is bonded to 1 Ta of the surface; 1 of its N is bonded to 1 Ta of the surface; 1 of its H is bonded to 1 Ta of the surface; 2 of its C are each bonded to 1 Ta of the surface.", "closest_bonds": ["adsorbate Ta (which had bonds to 5 N) to surface Ta (which had 5 N among its neighbours), 3.21 Å", "adsorbate N (which had bonds to 2 C and 1 Ta) to surface Ta (which had 5 N among its neighbours), 2.24 Å"], "energy_from_the_same_zero_eV": -1.54}], "structure": {"about": "In Å, from the slab's nearest atom, with z along the outward normal.", "cell_ang": [[12.409, 0.0, 0.0], [0.0, 12.409, 0.0], [0.0, 0.0, 29.0]], "adsorbate": ["Ta 0.93 0.93 1.50", "C 2.27 0.19 4.29", "N 1.81 1.21 3.38", "C 1.81 2.48 4.06", "H 1.76 0.26 5.27", "H 2.10 -0.81 3.90", "H 3.34 0.30 4.51", "H 1.32 3.25 3.47", "H 2.82 2.83 4.34", "H 1.25 2.41 5.01", "C -1.32 -1.27 2.29", "N -0.41 -0.21 2.64", "C -0.72 0.09 4.04", "H -1.15 -2.16 2.92", "H -1.23 -1.58 1.25", "H -2.38 -0.99 2.45", "H -0.25 1.01 4.38", "H -0.41 -0.73 4.70", "H -1.80 0.20 4.18", "C 2.47 4.11 1.30", "N 2.46 2.67 1.00", "C 3.76 2.21 1.50", "H 2.43 4.32 2.37", "H 1.62 4.63 0.86", "H 3.40 4.56 0.93", "H 3.90 2.44 2.56", "H 4.58 2.74 0.96", "H 3.89 1.15 1.36", "C 3.71 -1.14 1.56", "N 2.30 -1.00 1.15", "C 1.65 -2.23 1.63", "H 3.86 -0.91 2.62", "H 4.37 -0.47 0.99", "H 4.06 -2.16 1.38", "H 1.71 -2.32 2.72", "H 0.62 -2.28 1.33", "H 2.17 -3.12 1.21", "C -0.82 3.72 1.72", "N -0.83 2.34 1.22", "C -2.14 1.81 1.65", "H 0.10 4.24 1.47", "H -1.66 4.29 1.30", "H -0.94 3.73 2.81", "H -2.22 1.81 2.74", "H -2.95 2.46 1.26", "H -2.30 0.80 1.27"], "nearest_atoms_of_the_slab": ["N 0.00 0.00 0.00", "Ta 1.99 -0.71 -1.01", "Ta 2.15 2.16 -1.14", "Ta -0.70 1.99 -0.99", "N 0.58 3.75 -1.12", "Ta 2.07 5.37 -1.38", "N 3.77 3.77 -1.32", "N 0.58 -2.53 -1.17", "N 3.79 0.59 -1.22", "Ta 5.41 2.21 -1.36", "N -2.54 0.59 -1.25", "Ta 5.37 -1.02 -1.37", "Ta -0.95 -0.94 -1.35", "N 3.69 -2.51 -1.28", "N -2.44 3.70 -1.22", "Ta 2.03 -4.15 -1.36", "N 0.62 6.80 -0.61", "Ta -4.10 2.25 -1.35", "N -2.52 -2.52 -1.24", "N 6.83 3.70 -0.71", "Ta -0.80 5.37 -1.36", "N 3.77 6.82 -1.21", "Ta 5.44 5.20 -1.37", "N 6.85 0.59 -1.02", "N 6.78 -2.51 -0.67", "Ta 5.39 -3.99 -1.36", "Ta -0.81 -4.21 -1.34", "N -2.48 6.80 -1.22"]}}, "as_the_other_functionals_relaxed_it": {"rev-vdW-DF2": {"lattice_longer_by_percent": 0.4, "binding": "Its Ta is bonded to 1 N of the surface; 3 of its N are each bonded to 1 Ta of the surface. Within the slab 2 Ta–N bonds opened.", "bond_from_its_Ta_to_N_ang": 2.0}, "vdW-DF2": {"lattice_longer_by_percent": 2.9, "bond_from_its_Ta_to_N_ang": 2.05}}, "orbital_levels_from_the_vacuum_eV": {"about": "An empty level within 1.2 eV of the vacuum is left out.", "r²SCAN+rVV10": {"free_adsorbate": {"highest_filled": -4.47}}}, "notes_on_the_results": {"doubts": ["It counts as whole, but has 1 Ta–N bond stretched by over 18%, and so has gone part of the way to a reaction."]}, "runs_below": "They are those on the slab with its adsorbate, and any that ran out of memory. The references' had like inputs, and are left out with their warnings. The first steps were stopped after six on purpose, which the DFT code can call a failure.", "run_times": ["run in the DFT code that needed more memory, 5 runs: 96 to 339 s each on 8 vCPUs (AMD EPYC, AMD EPYC 9755).", "relaxations with a learned potential, and not DFT (142 atoms): 49 s on one shared H100.", "search for poses with the learned potential PET-MAD-S 1.6.0 and D3 (142 atoms): 2,884 s on 16 vCPUs (AMD EPYC).", "r²SCAN+rVV10 first steps from several poses in the DFT code, 3 runs (142 atoms): 1,458 to 3,149 s each on 16 vCPUs (AMD EPYC).", "r²SCAN+rVV10 relaxation, 5 runs (142 atoms): 1,320 to 4,500 s each on 16 vCPUs (AMD EPYC, AMD EPYC 9755).", "run in the DFT code that needed more memory, 2 runs: 624 to 1,423 s each on 16 vCPUs (AMD EPYC, AMD EPYC 9755).", "r²SCAN+rVV10 single point (142 atoms): 1,355 s on 32 vCPUs (AMD EPYC 9755).", "r²SCAN+rVV10 single point, 2 runs (142 atoms): 816 to 1,400 s each on 16 vCPUs (AMD EPYC, AMD EPYC 9755).", "rev-vdW-DF2 relaxation (142 atoms): 1,822 s on 16 vCPUs (AMD EPYC 9755).", "rev-vdW-DF2 single point (142 atoms): 348 s on 16 vCPUs (AMD EPYC 9755).", "vdW-DF2 relaxation (142 atoms): 3,101 s on 16 vCPUs (AMD EPYC 9755).", "vdW-DF2 single point (142 atoms): 407 s on 16 vCPUs (AMD EPYC 9755)."]}